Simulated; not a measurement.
{"formula": "YbBi2O4Br", "space_group": "P4/mmm", "property": "electronic permittivity and Born charges", "method": {"name": "HSE06 perturbation theory, with the ions held, on the structure from r²SCAN, in its magnetic order and averaged over that order's domains", "program": "dft", "known_error": "In our tests of HSE06 on 15 magnetic insulators, beside four in which it gave no value or didn't finish, the electronic permittivity was typically 6% from the measured one, and no crystal's mean error was much over 10%, except in two compounds of Eu, whose values were 20 and 51% too high."}, "notes": ["The structure's stability wasn't tested in HSE06.", "The values leave out spin–orbit coupling.", "The remaining notes are on the crystal's structure and ground state.", "r²SCAN binds trivalent Yb too weakly, by about 0.6 eV for each Yb atom beyond its usual error, and divalent YbCl₂ by 0.4, in our tests against measurement. It also puts Yb's filled 4f levels too high, which narrows the gap of a compound of divalent Yb or closes it.", "Beside the open 4f shell of trivalent Ce, Eu or Yb, the gap in r²SCAN usually opens at the 4f levels, and was 4 to 8 times too narrow in our tests on five oxides.", "r²SCAN can choose the wrong magnetic order, or give one to a crystal that really has none."], "caution": "Some of these results are doubtful; see the notes after them.", "structure": {"cell": {"a": 3.853, "c": 9.241}, "sites": [["Yb", "1a", 0, 0, 0], ["Bi", "2h", 0.5, 0.5, 0.2667], ["O", "4i", 0, 0.5, 0.1462], ["Br", "1b", 0, 0, 0.5]], "relaxed_in": "r²SCAN", "starting_structure": "a measured one from the Crystallography Open Database"}, "values": {"electronic_permittivity": null, "refractive_index": null, "principal_refractive_indices": null, "birefringence": null, "reflectance_below_the_gap": null, "electronic_polarisability_Å3_per_formula_unit": null, "electronic_permittivity_tensor": null, "born_charges_e": null}, "ground_state": {"method": "r²SCAN", "program": "dft", "energy_above_hull_meV_per_atom": 0, "magnetic_order": "antiferromagnetic"}, "notes_on_the_results": {"notes": ["The numbers that follow are only as calculated, and are too unsure to count as results. The response to a field didn't converge with the k-points of our usual mesh, and a run on a finer one gave no result.", "Electronic permittivity ε∞, with the ions held: 5.35 in the plane of a and b and 4.70 along c, with a mean of 5.13. Well below the gap and above the vibrations, the mean gives a refractive index of 2.266, and the birefringence is 0.145, with the lower index for a field along c.", "Born charges in e, as means over directions: Yb +4.05 (principal values +3.58, +3.58 and +5.00), Bi +4.33 (principal values +2.92, +5.04 and +5.04), O −2.72 (principal values −3.80, −2.24 and −2.12), Br −1.83.", "Where the gap without exact exchange is narrow or closed, as it is here, HSE06's electronic permittivity can be far off."]}, "run_times": {"this_property": ["HSE06 single point (16 atoms, 36 k-points, spin-polarised): 3.3 min on 16 vCPUs (AMD EPYC).", "HSE06 DFPT permittivity and Born charges with their ground state (16 atoms, 36 k-points, spin-polarised): 37 min on 32 vCPUs (Intel Xeon).", "PBEsol+U single point, 5 runs (16 atoms, spin-polarised): from 11 s (24 k-points, light settings) to 48 s (144 k-points) on 4 vCPUs (AMD EPYC), summing to 1.9 min.", "PBEsol+U search for the lowest filling of the orbitals, 2 runs (16 atoms, 8 k-points, spin-polarised, light settings): 10 to 32 s each on 4 vCPUs (AMD EPYC).", "PBEsol+U single point with band energies, 2 runs (16 atoms, 144 k-points, spin-polarised): 25 s (bands at 34 k-points) and 26 s (bands at 66 k-points) on 16 vCPUs (AMD EPYC).", "HSE06 DFPT permittivity and Born charges with their ground state, unfinished (16 atoms, 162 k-points, spin-polarised): 10 h on 32 vCPUs (AMD EPYC).", "Together these used 341 vCPU-hours."]}}